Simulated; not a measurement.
{"formula": "In2SeS2", "space_group": "I4_1md", "property": "vacancy", "of": {"defect": "Se vacancy", "charge": 0}, "method": {"name": "r²SCAN+rVV10 supercell, relaxed in a fixed cell", "program": "dft", "known_error": "In 25 pure metals the vacancy's energy was 0.3 eV from the measured one on average and up to 1.1 eV off, and five vacancies other than O's in compounds with a gap were 0.2 to 1.1 eV too low; no alloy or metallic compound was checked, and of magnetic compounds only two oxides, whose O vacancies were 0.3 and 0.9 eV too high."}, "notes": ["It is in a supercell of 60 atoms that repeats every 12.9 Å.", "In the compound the chemical potential of Se is at most its element's, and wherever it is lower, the vacancy costs less by as much.", "Only the neutral defect was calculated, though in a crystal with a gap a charged one may cost less.", "The remaining notes are on the crystal's structure and ground state.", "The gap in r²SCAN+rVV10 is typically 20 to 30% too narrow, by our tests."], "values": {"formation_energy_with_its_atom_put_in_its_element_eV": 1.67, "the_same_with_no_atom_moved_eV": 2.43, "element_as": "trigonal Se (space group P3_121)", "change_of_net_moment_muB": 0.0}, "structure": {"cell": {"a": 7.324, "c": 11.245}, "sites": [["In", "8b", 0, 0.234, 0], ["Se", "4a", 0, 0, 0.6066], ["S", "8b", 0, 0.2499, 0.2194]], "relaxed_in": "r²SCAN+rVV10", "starting_structure": "a calculated one, made by putting other elements into a structure from the Materials Project or the Crystallography Open Database and relaxing it with the learned potential PET-OMat"}, "ground_state": {"method": "r²SCAN+rVV10", "program": "dft", "energy_above_hull_meV_per_atom": 70, "magnetic_order": "none"}, "notes_on_the_results": {"notes": ["Relaxing moves the nearest atoms: 2 In by 0.39 Å inwards. The only distance that shortens by 0.4 Å or more, to under 3.6 Å, is In–In, from 3.90 to 2.98 Å.", "The crystal's gap in r²SCAN+rVV10 is 2.11 eV, and the vacancy leaves no level deep in it, and no free electrons or holes. Its filled levels lie in the valence band or near it, so any electrons that it frees lie that low, which doesn't rule out a deep donor.", "A learned potential (PET-OMat) gave DFT its first guess, and found no other low minimum by pushing the atoms around this vacancy. From the undistorted crystal, DFT reached the same energy."]}, "run_times": {"this_property": ["The learned potential PET-OMat, relaxations of a supercell with a vacancy (59 atoms, 1 defect position): 36 s on 16 vCPUs (AMD EPYC).", "r²SCAN+rVV10 relaxation in a fixed cell, 3 runs (8 k-points): from 57 s (59 atoms, 5 steps) to 85 s (59 atoms, 9 steps) on 16 vCPUs (AMD EPYC), summing to 3.6 min.", "r²SCAN+rVV10 single point, 6 runs (59 atoms): from 30 s (8 k-points) to 66 s (8 k-points, spin-polarised) on 16 vCPUs (AMD EPYC), summing to 4.8 min.", "r²SCAN+rVV10 single point, 2 runs (10 atoms): 17 s (48 k-points) and 18 s (72 k-points) on 4 vCPUs (AMD EPYC).", "Together these used 2.5 vCPU-hours.", "Its runs, timed or not, include those on the perfect crystal, but not any shared ones behind its element's energy."]}}